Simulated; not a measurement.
{"formula": "SmRu2CP", "space_group": "Cmcm", "property": "band gap", "method": {"name": "HSE06, without phonons or spin–orbit coupling", "program": "our DFT code", "known_error": "In our tests HSE06 closed several narrow gaps, of up to 0.3 eV, and an optical one of 0.75 eV. A zero can also be false where the real crystal has a lower symmetry."}, "notes": ["The remaining notes are on the crystal's structure and ground state.", "Sm is calculated as trivalent, with its 4f electrons held in the core, so their moment and levels are left out. Its PAW file is pslibrary's, regenerated with an added f projector that was set by agreement with VASP."], "structure": {"cell": {"a": 3.846, "b": 10.932, "c": 7.087}, "sites": [["Sm", "4c", 0, 0.454, 0.25], ["Ru", "8f", 0, 0.1663, 0.0541], ["C", "4a", 0, 0, 0], ["P", "4c", 0, 0.7301, 0.25]], "relaxed_in": "r²SCAN", "starting_structure": "a calculated one from the Materials Project"}, "values": {"band_gap_eV": 0.0}, "ground_state": {"method": "r²SCAN", "program": "our DFT code", "energy_above_hull_meV_per_atom": 0, "band_gap_eV": 0.0, "magnetic_order_without_4f_moments": "none"}, "run_times": {"this_property": ["Our DFT code, HSE06 single point with band energies (10 atoms, 96 k-points, bands at 12 k-points): 2.9 min on 16 vCPUs (AMD EPYC)."]}}